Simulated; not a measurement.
{"formula": "Cu8O7", "space_group": "I-4m2", "property": "plasma frequency and Fermi velocity", "method": {"name": "r²SCAN+U (U = 3 eV on Cu)", "program": "The DFT code and BoltzTraP2 26.3.1", "known_error": "In our tests on 28 metals, its plasma frequencies missed the measured ones by 13% in the median and were mostly too high, most of all in the magnets Fe and FeSn, at 1.7 and 2.6 times the measured."}, "notes": ["BoltzTraP2 interpolated the bands from 1022 irreducible k-points. The sums over the Fermi surface are at 300 K, without spin–orbit coupling, averaged over magnetic domains. The plasma frequency is Drude's, unscreened. All electrons are taken to have one mean free path λ, which isn't calculated. Correlations that make electrons heavier are left out.", "These figures depend on the U, and this method can leave a real Mott insulator metallic.", "These are the figures of the magnetic order that is given, and can change much with that order.", "The remaining notes are on the crystal's structure and ground state.", "r²SCAN+U can choose the wrong magnetic order, or give one to a crystal that really has none."], "caution": "Some of these results are doubtful; see the notes after them.", "values": {"plasma_frequency_eV": 0.78, "rms_fermi_velocity_1e5_m_per_s": 1.3, "resistivity_times_mean_free_path_1e-16_ohm_m2": 142, "lowest_plasma_frequency_eV": 0.75, "highest_plasma_frequency_eV": 0.8, "resistivity_times_mean_free_path_along_best_axis_1e-16_ohm_m2": 121, "resistivity_times_mean_free_path_along_worst_axis_1e-16_ohm_m2": 215, "spin_polarisation_of_current_percent": 100}, "structure": {"cell": {"a": 5.762, "c": 10.156}, "sites": [["Cu", "8i", 0.2537, 0, 0.1338], ["Cu", "8i", 0.2533, 0, 0.621], ["O", "2a", 0, 0, 0], ["O", "2b", 0, 0, 0.5], ["O", "2c", 0, 0.5, 0.25], ["O", "4e", 0, 0, 0.2535], ["O", "4f", 0, 0.5, 0.5134]], "relaxed_in": "r²SCAN+U (U = 3 eV on Cu)", "starting_structure": "a calculated one from the Alexandria database"}, "ground_state": {"method": "r²SCAN+U", "program": "dft", "energy_above_hull_meV_per_atom": 98, "magnetic_order": "ferrimagnetic", "kind_of_order_is_decided_in_this_method": false}, "notes_on_the_results": {"notes": ["The plasma frequency is 0.80 eV in the ab plane and 0.75 along c, with a root mean square of 0.78.", "The resistivity times λ is 121 × 10⁻¹⁶ Ω m² in the ab plane and 215 along c, with a harmonic mean of 142.", "The mean plasma frequency is 0.00 eV for the spin of the positive moments and 0.78 eV for the spin of the negative moments, which add in squares. In these sums the two spins have 0.00 and 0.16 states per eV and atom. With one relaxation time, the current's spin polarisation is 100%, in favour of the spin of the negative moments.", "In this method it has few carriers, whose number rests on a slight overlap of the bands, so these figures are only rough.", "The remaining notes are on the crystal's structure and ground state.", "Another structure of this formula, one from the Materials Project in space group Cm, lies 10 meV per atom below the crystal.", "In its magnetic order, a distortion strains the crystal by up to 2.5% and shifts atoms by up to 0.07 Å, which is averaged out in the structure that is given.", "The crystal comes out as a metal with its U, which suits insulators: a U favours moments, and an order of charges or orbitals that would open a gap can be missed."]}, "run_times": {"this_property": ["r²SCAN+U single point with band energies, 6 runs (15 atoms, 600 k-points, spin-polarised): from 73 s (bands at 131 k-points) to 2.2 min (bands at 320 k-points) on 16 vCPUs (AMD EPYC), summing to 11 min.", "BoltzTraP2, band interpolation and Boltzmann transport, 3 runs (15 atoms, 4 bands): from 4 s (131 irreducible k-points) to 8 s (1,022 irreducible k-points) on 4 vCPUs (AMD EPYC), summing to 17 s.", "Together these used 2.9 vCPU-hours."]}}